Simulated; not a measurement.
{"formula": "Pd6Ag5As", "space_group": "Immm", "property": "optical response and colour of a metal", "method": {"name": "r²SCAN", "program": "dft", "known_error": "In our tests on 21 metals, its reflectance near 633 nm missed the measured one by 4 percentage points in the median, but by 19 to 28 in copper, TiN and AuAl₂, and in an earlier test by 38 in VN."}, "notes": ["The spectrum is that of independent particles, without local fields or spin–orbit coupling. The free electrons' damping isn't calculated, but taken as 0.1 eV. The transitions between bands are smeared by 0.1 eV, and their lifetimes, which would smooth peaks and dips, are left out.", "A reflectance is a flat surface's at normal incidence, and the colour is that of its mirror reflection in daylight. They and ε are means over polarisations. The film is free-standing and has that mean ε, and the sunlight is AM1.5G. The sphere is far smaller than the wavelength, and a value for a range is a mean over photon energy.", "r²SCAN puts the filled d bands of Ag too high, so any transitions from them begin too low, in a true metal by some tenths of an eV.", "The lowest plasmon is taken as the first energy at which ε₁ rises through zero with an ε₂ under 2, or under 5 if that zero is sharp."], "structure": {"cell": {"a": 4.336, "b": 7.01, "c": 12.606}, "sites": [["Pd", "4g", 0, 0.2933, 0], ["Pd", "8l", 0, 0.2219, 0.3462], ["Ag", "2b", 0, 0.5, 0.5], ["Ag", "4i", 0, 0, 0.1542], ["Ag", "4j", 0.5, 0, 0.3038], ["As", "2c", 0.5, 0.5, 0]], "relaxed_in": "r²SCAN", "starting_structure": "a guess, made by putting other elements into a known structure and scaling its cell"}, "values": {"unscreened_plasma_energy_of_free_electrons_eV": 4.33, "least_unscreened_plasma_energy_over_polarisations_eV": 3.94, "polarisation_of_plasmon_and_onset": "along b", "lowest_plasmon_eV": null, "interband_onset_eV": null, "reflectance_percent": {"450 nm": 51, "550 nm": 58, "633 nm": 62, "650 nm": 63}, "permittivity_at_633_nm": {"ε1": -8.1, "ε2": 17}, "interband_ε2": {"0.5 eV": 71, "0.75 eV": 53, "1 eV": 36, "1.25 eV": 29, "1.5 eV": 22, "2 eV": 16, "3 eV": 9.2, "5 eV": 5.4}, "plasmonic_quality_−ε1/ε2_at_633_nm": 0.47, "colour_CIELAB": {"L*": 81, "a*": 1, "b*": 7, "C*": 7}, "sunlight_absorbed_by_an_opaque_piece_percent": 36, "daylight_through_a_10_nm_film_percent": 30, "width_of_hyperbolic_range_eV": 0.0, "absorption_of_a_small_sphere_in_water_um2_per_um3": {"400 to 700 nm": 22, "700 to 1350 nm": 5.0}, "mean_interband_ε2_from_800_to_2500_nm": 40}, "ground_state": {"method": "r²SCAN", "program": "dft", "energy_above_hull_meV_per_atom": 1, "magnetic_order": "none"}, "notes_on_the_results": {"notes": ["The free electrons' plasma energy is 4.33 eV (4.2 along a, 4.8 along b and 3.9 along c). The plasmon is given for light polarised along b, where the crystal conducts best. That polarisation's ε₁ first rises through zero at 6.82 eV, but with an ε₂ of 3.2 that is too damped to count as a plasmon. With such a loss a zero counts only if its width is under a fifth of its energy, and this one's width is 5.54 eV. That polarisation has no plasmon up to 24 eV.", "For light polarised along b, the ε₂ of the transitions between bands is already over 1 at 0.3 eV, the lowest energy that is looked at, so no onset is given.", "The absorption of a small sphere of it in water has no strong, clear peak between 0.5 and 5 eV, but rises to 79 μm² per μm³ by 5 eV. The sphere's plasmon needs ε₁ near −3.5 and a small ε₂.", "From 6.27 eV to 7.02 eV, ε₁ is negative for one polarisation and positive for another. But to count as hyperbolic it has to be larger in size than ε₂ in both, and no such range is 0.05 eV wide. Within that stretch it comes nearest at 6.78 eV, where ε is 0.27 + 3.3i along a, −0.04 + 3.2i along b and −0.28 + 3.4i along c."]}, "run_times": {"this_property": ["r²SCAN single point with independent-particle optics (12 atoms, 324 k-points, 162-point k-mesh for the optics, 198 bands, k·p interpolation between the k-points): 2.9 min on 4 vCPUs (Intel Xeon)."]}}